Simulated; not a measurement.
{"formula": "YPt6Sn", "space_group": "P4/mmm", "property": "plasma frequency and Fermi velocity", "method": {"name": "r²SCAN", "program": "The DFT code and BoltzTraP2 26.3.1", "known_error": "In our tests on 28 metals, its plasma frequencies missed the measured ones by 13% in the median and were mostly too high, most of all in the magnets Fe and FeSn, at 1.7 and 2.6 times the measured."}, "notes": ["BoltzTraP2 interpolated the bands from 918 irreducible k-points. The sums over the Fermi surface are at 300 K, without spin–orbit coupling. The plasma frequency is Drude's, unscreened. All electrons are taken to have one mean free path λ, which isn't calculated. Correlations that make electrons heavier are left out."], "values": {"plasma_frequency_eV": 3.77, "rms_fermi_velocity_1e5_m_per_s": 4.2, "resistivity_times_mean_free_path_1e-16_ohm_m2": 16.9, "lowest_plasma_frequency_eV": 3.71, "highest_plasma_frequency_eV": 3.87, "resistivity_times_mean_free_path_along_best_axis_1e-16_ohm_m2": 16.0, "resistivity_times_mean_free_path_along_worst_axis_1e-16_ohm_m2": 17.5}, "structure": {"cell": {"a": 4.069, "c": 8.093}, "sites": [["Y", "1a", 0, 0, 0], ["Pt", "1c", 0.5, 0.5, 0], ["Pt", "1d", 0.5, 0.5, 0.5], ["Pt", "4i", 0, 0.5, 0.2561], ["Sn", "1b", 0, 0, 0.5]], "relaxed_in": "r²SCAN", "starting_structure": "a calculated one from the Alexandria database"}, "ground_state": {"method": "r²SCAN", "program": "dft", "energy_above_hull_meV_per_atom": 1, "magnetic_order": "none"}, "notes_on_the_results": {"notes": ["The plasma frequency is 3.71 eV in the ab plane and 3.87 along c, with a root mean square of 3.77. On their own k-mesh, these sums have 0.52 states per eV and atom at the Fermi level.", "The resistivity times λ is 17.5 × 10⁻¹⁶ Ω m² in the ab plane and 16.0 along c, with a harmonic mean of 16.9."]}, "run_times": {"this_property": ["r²SCAN single point with band energies, 2 runs (8 atoms, 384 k-points): 15 s (bands at 65 k-points) and 17 s (bands at 160 k-points) on 4 vCPUs (AMD EPYC).", "r²SCAN single point with band energies, 5 runs (8 atoms, 384 k-points): from 11 s to 15 s (both of those: bands at 320 k-points) on 16 vCPUs (AMD EPYC), summing to 64 s.", "BoltzTraP2, band interpolation and Boltzmann transport, 4 runs (8 atoms, 8 bands): from 6 s (65 irreducible k-points) to 25 s (918 irreducible k-points) on 4 vCPUs (Intel Xeon), summing to 45 s.", "Together these used 22 vCPU-minutes."]}}